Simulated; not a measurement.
{"formula": "Sr5YTe6", "space_group": "C2/m", "property": "orbital make-up of the electronic states", "method": {"name": "r²SCAN+rVV10, with Löwdin's projections of the states", "program": "our DFT code", "known_error": "In our tests on 61 crystals, our DFT code and VASP agreed within 0.05 eV on a centre and 1 point on a share nine times in ten, but another choice of orbitals often changes a share by 10 to 60% of itself, and typically moves a centre by 0.1 eV, or by 0.3 for an early metal's d and 0.7 for a metal's p."}, "notes": ["Our DFT code projects the states on free atoms' orbitals, made orthogonal by Löwdin's method, and our own script averages over energy, so counts and shares are approximate.", "A shell's centre is the mean energy of the middle 80% of its filled states, over all its element's atoms, and its marks are the means around their 10% and 90% points. Its count includes its share of the bonds, so a formally empty shell has one too.", "Energies are from the Fermi level, and states are counted down to −17 eV. A shell may have gaps between its marks, so its centre is a mean and needn't be a level. Weight in a distant band can pull a mark far out, and the centre too.", "Densities of states are of both spins, and are converged to about 5%, except beside narrow peaks and in dips. Those at the Fermi level are averaged over about 0.1 eV, so beside a steep edge they take in its tail.", "The rest of the states lies in shells that aren't named, such as most elements' outer s, or in no orbital, as between the atoms. Most metals' empty p shells aren't projected on, so their neighbours' counts and shares take in part of that weight.", "The empty d shell of Sr is projected on for the shares, and not for the counts.", "The d shells of Sr and Y are wide enough to take in part of the neighbours' states, so their weight in the filled states and at the Fermi level can be too high.", "These states are calculated without spin–orbit coupling, which would split Te 5p."], "values": {"filled_shells": {"Y 4d": {"electrons_per_atom": 2.0, "centre_eV": null, "lower_mark_eV": null, "upper_mark_eV": -0.2}, "Te 5s": {"electrons_per_atom": 1.8, "centre_eV": -12.24, "lower_mark_eV": -12.5, "upper_mark_eV": -12.1}, "Te 5p": {"electrons_per_atom": 5.2, "centre_eV": -3.83, "lower_mark_eV": -4.9, "upper_mark_eV": -3.1}}, "states_at_the_fermi_level_per_eV_per_atom": 0.25, "mean_states_per_eV_per_atom_in_ranges_from_the_fermi_level": {"−1.5 to 0 eV": 0.056, "−0.3 to 0 eV": 0.19, "0 to 0.3 eV": 0.34, "0 to 1.5 eV": 0.52}, "shares_at_the_fermi_level_percent": {"Sr 4d": 55, "Y 4d": 34, "Te 5p": 6, "the rest": 5}, "states_at_the_fermi_level_per_eV_per_atom_of_its_element": {"Sr 4d": 0.32, "Y 4d": 1.0, "Te 5s": 0.001, "Te 5p": 0.03}}, "structure": {"cell": {"a": 8.03, "b": 13.891, "c": 8.027, "beta": 109.47}, "sites": [["Sr", "2a", 0, 0, 0], ["Sr", "4g", 0, 0.3293, 0], ["Sr", "4h", 0, 0.1656, 0.5], ["Y", "2d", 0, 0.5, 0.5], ["Te", "4i", 0.2621, 0, 0.7438], ["Te", "8j", 0.2404, 0.3399, 0.7411]], "relaxed_in": "r²SCAN+rVV10", "starting_structure": "a calculated one from the Alexandria database"}, "ground_state": {"method": "r²SCAN+rVV10", "program": "our DFT code", "energy_above_hull_meV_per_atom": 29, "magnetic_order": "none"}, "notes_on_the_results": {"notes": ["Part of Y 4d lies far down, among the s bands, which pull its lower mark down to −9.4 eV, and can pull its centre too, which comes out at −3.74 eV, so neither is given as a value.", "Within 1.5 eV of the Fermi level the density of states, per eV and atom and averaged over about 0.1 eV, is highest (0.96) at the upper end of that range. Unaveraged, it is under 0.002, as in a gap or a very light band, from about −2.39 to −0.59 eV.", "The remaining notes are on the crystal's structure and ground state.", "The ground state's Fermi level lies about 0.6 eV above a gap of about 1.8 eV, with 1 electron between them for every 12 atoms."]}, "run_times": {"this_property": ["Our DFT code, r²SCAN+rVV10 single point with density of states, 2 runs (12 atoms, 180 k-points, 900-point k-mesh for the density of states): 75 to 92 s each on 16 vCPUs (AMD EPYC).", "Of these, the runs added for the analysis of the shells (methods run: r²SCAN+rVV10) used 25 vCPU-minutes.", "Of these, the runs added for the analysis of the Fermi level (methods run: r²SCAN+rVV10) used 20 vCPU-minutes.", "A calculation may also rest on runs that weren't added for it."]}}